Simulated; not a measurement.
{"formula": "Sc2CoZn3", "space_group": "R-3m", "property": "relaxed structure and formation energy", "method": {"name": "r²SCAN", "program": "dft", "known_error": "On magnetic metals in our tests, it missed measured formation enthalpies by 0.08 eV per atom and volumes by 2% on average. Its competing phases and elements may have used any of our builds. Put on one zero, their energies agreed within 0.13 meV per atom in nine of ten, but about one magnetic run in fifty ended in another state."}, "notes": ["A learned potential took the relaxation's first steps, and DFT finished it. No distortion of lower symmetry was looked for, except any that an order of spins or orbitals brings, so the crystal may be unstable against one.", "The hull is built from a list of measured and predicted phases of these elements, in the same method. Most of those were relaxed by a learned potential and then loosely by DFT, which in a few left the potential's cell as it was.", "In our tests the cohesive energies of 22 transition metals missed by 0.4 eV per atom on average, and a compound carries its elements' errors in proportion.", "The states at the Fermi level are averaged over about 0.1 eV.", "The formation energy is relative to hcp Sc (ferromagnetic in r²SCAN, unlike the real metal; the moments lower that metal by about 40 meV per Sc atom), ferromagnetic fcc Co (lower in r²SCAN than its usual form) and hcp Zn.", "Our list of phases has no other structure of this formula, so none was compared.", "r²SCAN puts the magnetic metals Cr, Fe and Co too low in energy beside many of their compounds, so one that has been made can seem unstable, most of all where that element is among its competing phases. In our tests, the formation energies of CoSb, Co₂P, Zr₂Co, HfCo₂, FeGe, FeSi and Cr₃Si lay about 0.1 to 0.2 eV per atom above measured ones, but those of Pt's alloys with Cr or Fe (CrPt₃, FePt, FePt₃ and Fe₃Pt) lay about as far below.", "r²SCAN can give a metal moments that are too large, or that the real one lacks, and can choose the wrong order."], "structure": {"cell": {"a": 5.069, "c": 12.741}, "sites": [["Sc", "6c", 0, 0, 0.3736], ["Co", "3a", 0, 0, 0], ["Zn", "9d", 0.5, 0, 0.5]], "relaxed_in": "r²SCAN", "before_relaxation": {"source": "a calculated one from the Alexandria database", "space_group": "R-3m", "cell": {"a": 5.124, "c": 12.653}, "sites": [["Sc", "6c", 0, 0, 0.373], ["Co", "3a", 0, 0, 0], ["Zn", "9d", 0.5, 0, 0.5]]}}, "values": {"formation_energy_eV_per_atom": -0.337, "energy_above_hull_meV_per_atom": 37, "cohesive_energy_eV_per_atom": 3.2, "band_gap_eV": 0.0, "states_at_fermi_level_per_eV_per_atom": 0.53, "unenhanced_sommerfeld_coefficient_mJ_per_K2_per_mol_of_atoms": 1.24, "density_g_per_cm3": 6.06, "volume_Å3_per_atom": 15.75, "magnetic_order": "ferromagnetic", "kind_of_order_is_decided_in_this_method": true, "net_moment_μB_per_formula_unit": 0.74, "dimensions_of_bonding": 3, "is_polar": false, "nearest_neighbours_Å": {"Zn–Zn": 2.53, "Co–Zn": 2.58, "Sc–Co": 2.97}, "neighbours": {"Sc": "3 Co at 2.97 Å, 9 Zn (6 at 3.00 and 3 at 3.02 Å) and 4 Sc (3 at 3.10 and 1 at 3.22 Å)", "Co": "6 Zn at 2.58 Å and 6 Sc at 2.97 Å [icosahedron]", "Zn": "4 Zn at 2.53 Å, 2 Co at 2.58 Å and 6 Sc (4 at 3.00 and 2 at 3.02 Å) [icosahedron]"}, "lowest_mixture_of_other_formulas": [{"formula": "ScZn2", "space_group": "P6/mmm", "share_of_atoms": 0.75, "formation_energy_eV_per_atom": -0.407, "structure_is_by_analogy": true}, {"formula": "ScCo2", "space_group": "Fd-3m", "share_of_atoms": 0.25, "formation_energy_eV_per_atom": -0.275, "structure_is_from": "the Materials Project"}], "energy_above_that_mixture_meV_per_atom": 37}, "run_times": {"relaxation_and_ground_state": ["The learned potential PET-OMat, first guess at the structure, which DFT may not use (6 atoms): 7 s on 4 vCPUs (AMD EPYC).", "r²SCAN single point, 5 runs: from 7 s (6 atoms, 8×8×8 k-mesh, light settings) to 23 s (6 atoms, 1,024 k-points, spin-polarised) on 4 vCPUs (AMD EPYC), summing to 66 s.", "r²SCAN single point, 4 runs (spin-polarised): from 9 s (12 atoms, 256 k-points, light settings) to 20 s (24 atoms, 128 k-points, light settings) on 16 vCPUs (AMD EPYC), summing to 59 s.", "r²SCAN relaxation, 2 runs (spin-polarised, 5 steps): 11 s (6 atoms, 432 k-points) and 24 s (12 atoms, 240 k-points) on 16 vCPUs (AMD EPYC).", "r²SCAN single point with band energies (6 atoms, 1,024 k-points, bands at 247 k-points, spin-polarised): 12 s on 16 vCPUs (AMD EPYC).", "Together these used 33 vCPU-minutes."]}}